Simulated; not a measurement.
{"formula": "TaAuZn", "space_group": "P4/nmm", "property": "electric field gradients and quadrupole couplings", "method": {"name": "r²SCAN", "program": "dft", "known_error": "These runs use's own PAW data, which differ from the ground state's."}, "notes": ["The gradients are for atoms at rest. Vzz is the tensor's principal value of largest size. A coupling is the size of eQVzz/h, for the isotope's tabulated quadrupole moment Q (Stone, IAEA, INDC(NDS)-0833, 2021).", "Spin–orbit coupling is left out, which can move the gradients at and beside Ta and Au. In our tests it moved some heavy elements' by next to nothing, and Bi's in Bi₂Se₃ by over half."], "caution": "Some of these results are doubtful; see the notes after them.", "structure": {"origin_choice": 2, "cell": {"a": 2.895, "c": 11.705}, "sites": [["Ta", "2c", 0.25, 0.25, 0.0948], ["Au", "2c", 0.25, 0.25, 0.7285], ["Zn", "2c", 0.25, 0.25, 0.4282]], "relaxed_in": "r²SCAN", "starting_structure": "a calculated one from the Alexandria database"}, "values": {"sites": {"Ta": {"Vzz_1e21_V_per_m2": 1.44, "asymmetry": 0.0, "isotope": "181Ta", "quadrupole_coupling_size_MHz": 110, "highest_NQR_line_MHz": 23.6}, "Au": {"Vzz_1e21_V_per_m2": -0.77, "asymmetry": 0.0, "Vzz_axis": "along c", "isotope": "197Au", "quadrupole_coupling_size_MHz": 10.2, "highest_NQR_line_MHz": 5.1}, "Zn": {"Vzz_1e21_V_per_m2": 1.24, "asymmetry": 0.0, "isotope": "67Zn", "quadrupole_coupling_size_MHz": 3.66, "highest_NQR_line_MHz": 1.1}}}, "ground_state": {"method": "r²SCAN", "program": "dft", "energy_above_hull_meV_per_atom": 66, "magnetic_order": "none"}, "notes_on_the_results": {"notes": ["At Au, a coarser mesh of k-points changes the gradient by 23%.", "By Löwdin's projections in the DFT code, Au's d orbitals hold 9.66 electrons, and dxy + dx²−y² − (dxz + dyz)/2 − dz² is +0.02, with z along the axis of Vzz. These counts move charge from anions to cations, so they compare only between sites with like neighbours, and to about 0.03 electron. A positive imbalance makes Vzz more positive, but uneven p orbitals, which aren't counted, often outweigh it.", "The gradient at Au is less sure than the known error says. Those of linear gold(I) were 11 to 38% too small, and those of square-planar gold(III) up to 1.9 mm/s off, most of all where the measured one is near zero.", "At Ta and Zn, a coarser mesh of k-points may change the gradient by up to a quarter, or by 0.04 × 10²¹ V/m² where it is small."]}, "run_times": {"this_property": ["r²SCAN single point with electric field gradients (6 atoms, 3,920 k-points): 94 s on 4 vCPUs (Intel Xeon).", "r²SCAN single point with electric field gradients on a coarser k-mesh as a check (6 atoms, 1,936 k-points): 76 s on 4 vCPUs (Intel Xeon).", "r²SCAN single point (6 atoms, 864 k-points): 15 s on 4 vCPUs (AMD EPYC).", "Together these used 12 vCPU-minutes."]}}